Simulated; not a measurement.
{"formula": "Tl2FeP2O6", "space_group": "C2/m", "property": "magnetic ground state among collinear orders", "method": {"name": "r²SCAN+U (U = 2.5 eV on Fe)", "program": "dft", "known_error": "On oxides and halides with a U in our tests, it told rightly whether a magnet has a net moment or is an antiferromagnet in 158 of 184, missed measured ordered moments by 0.3 μB on average, and gave an order to 10 of 11 that really have none. Its competing phases and elements may have used any of our builds. Put on one zero, their energies agreed within 0.13 meV per atom in nine of ten, but about one magnetic run in fifty ended in another state."}, "notes": ["The moments are spins alone, and a site's is that within a sphere whose radius is about 0.4 of its atom's shortest bond.", "The values with spin–orbit coupling rest on a further run, with no atom moved and the spins started along c. All the others leave it out.", "In our tests on oxides, the gap in r²SCAN with a U missed measured ones by 0.5 eV on average, and was about as often too wide as too narrow.", "With spin–orbit coupling a gap in r²SCAN+U is usually too narrow, so it needn't be nearer the real one than the gap without."], "caution": "Some of these results are doubtful; see the notes after them.", "values": {"magnetic_order": "antiferromagnetic", "kind_of_order_is_decided_in_this_method": true, "net_moment_μB_per_formula_unit": 0.0, "site_moments_μB": {"Fe": [3.5, -3.5]}, "with_spin_orbit": {"sizes_of_spin_moments_μB": {"Fe": 3.5}}, "without_it_on_the_same_k_points": {"sizes_of_spin_moments_μB": {"Fe": 3.5}}, "list_of_orders": [{"order": "the ground state's order (spins opposed in none of the Fe–Fe pairs at 5.67 Å, all at 6.35 Å and all at 6.46 Å)", "energy_meV_per_magnetic_atom": -2.1}, {"order": "spins opposed in all of the Fe–Fe pairs at 5.67 Å, none at 6.35 Å and all at 6.46 Å", "energy_meV_per_magnetic_atom": -1.5}, {"order": "spins opposed in half of the Fe–Fe pairs at 5.67 Å, half at 6.35 Å and none at 6.46 Å", "energy_meV_per_magnetic_atom": -1.4}, {"order": "spins opposed in all of the Fe–Fe pairs at 5.67 Å, all at 6.35 Å and none at 6.46 Å", "energy_meV_per_magnetic_atom": -1.1}, {"order": "parallel spins", "energy_meV_per_magnetic_atom": 0}]}, "structure": {"cell": {"a": 9.759, "b": 5.788, "c": 6.461, "beta": 122.18}, "sites": [["Tl", "4i", 0.2243, 0, 0.6721], ["Fe", "2a", 0, 0, 0], ["P", "4i", 0.4292, 0, 0.2975], ["O", "4i", 0.2507, 0, 0.2235], ["O", "8j", 0.0246, 0.2791, 0.7819]], "relaxed_in": "r²SCAN+U (U = 2.5 eV on Fe)", "starting_structure": "a calculated one from the Alexandria database"}, "ground_state": {"method": "r²SCAN+U", "program": "dft", "energy_above_hull_meV_per_atom": 50}, "notes_on_the_results": {"notes": ["By their coarse meshes of k-points, the list's energies can be several meV off.", "Spins are parallel out to 5.79 Å, and opposed in all of the Fe–Fe pairs at 6.35 Å and in all at 6.46 Å. The spins form alternating (001) layers, 5.5 Å apart.", "This is the lowest state found from seven collinear starts. The list's distances and energies, per Fe, are from rougher runs with fewer k-points, on the structure relaxed from parallel spins. With the full k-points, and relaxed only where that promised a gain, this state lies 2.0 meV per Fe below parallel spins. Relaxing this order promised next to no gain, so its structure is the one to which the parallel start relaxed. The list leaves out further states, from −0.6 up.", "The electrons with a U may settle in several states, and this is the lowest that a search found in this cell."]}}